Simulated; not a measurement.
{"formula": "Cs2ZnMnCl6", "space_group": "Fm-3m", "property": "refractive index and optical absorption", "method": {"name": "r²SCAN+U+rVV10 by independent particles, moved to HSE06's gap, without excitons, local fields, phonons or spin–orbit coupling", "program": "dft", "known_error": "We have no test on magnets, and in our tests on 54 other crystals with direct gaps over 1.2 eV, it missed the refractive index measured below the gap by 3% on average."}, "notes": ["In a magnet one shift for all transitions is crude, and those within an ion's own shell, which colour many such crystals, are missing. Its magnetic order, with its orbitals, has less symmetry than the given structure, and so adds to any difference between polarisations. Domains, or warmth, would average that part out.", "The onsets share the error of HSE06's gap. We have no test on such magnets, and in our tests on 44 magnetic insulators of 3d metals HSE06 missed the measured gap by 0.7 eV on average.", "The remaining notes are on the crystal's structure and ground state.", "In our tests on five chlorides and bromides, the gap in r²SCAN with a U was up to 1.5 eV too narrow.", "r²SCAN+U+rVV10 can choose the wrong magnetic order, or give one to a crystal that really has none."], "caution": "Some of these results are doubtful; see the notes after them.", "values": {"refractive_index_at_long_wavelengths": 1.83, "electronic_permittivity": 3.35, "refractive_index_at_589_nm": 1.87, "abbe_number": 34, "onset_of_direct_absorption_at_1_per_μm_eV": 4.45, "onset_above_band_gap_eV": 1.04, "onset_of_direct_absorption_at_10_per_μm_eV": 4.95, "direct_absorption_at_589_nm_per_μm": 0, "efficiency_of_an_ideal_solar_cell_0.5_μm_thick_by_direct_absorption_percent": 0.0}, "structure": {"cell": {"a": 10.056}, "sites": [["Cs", "8c", 0.25, 0.25, 0.25], ["Zn", "4a", 0, 0, 0], ["Mn", "4b", 0.5, 0.5, 0.5], ["Cl", "24e", 0.2466, 0, 0]], "relaxed_in": "r²SCAN+U+rVV10 (U = 1.7 eV on Mn)", "starting_structure": "a calculated one from the Alexandria database"}, "ground_state": {"method": "r²SCAN+U+rVV10", "program": "dft", "energy_above_hull_meV_per_atom": 28, "magnetic_order": "antiferromagnetic"}, "notes_on_the_results": {"notes": ["Every transition is moved up by 0.77 eV, which makes the least direct gap 3.41 eV, as in HSE06. That is also its band gap.", "The transition across r²SCAN+U+rVV10's least direct gap is forbidden or nearly so: its Kane energy 2|p|²/m is under 0.01 eV. The first transition at that point whose mean Kane energy is 1 eV or more lies 1.03 eV higher.", "Direct absorption that is under 1 per μm, but can still matter in a thick piece, begins at the least direct gap of 3.41 eV.", "The polarisations' onsets lie close together: their spread, from where one reaches 1 per μm to where all do, is 0.03 eV.", "Up to 10 eV, the mean ε₂, smoothed by 0.1 eV, has peaks of 1.4 at 5.5 eV, 1.5 at 6.3 eV, 1.9 at 7.2 eV and 4.4 at 9.6 eV.", "The order of its spins splits polarisations that the given structure makes alike, so the spread of the onsets is unsure, and the birefringence may owe something to that order.", "The remaining notes are on the crystal's structure and ground state.", "The crystal's relaxation began in space group I4/mmm with 10 atoms in the primitive cell, and ended within 0.03 Å of the higher symmetry of space group Fm-3m."]}, "run_times": {"this_property": ["HSE06 single point with band energies (20 atoms, 16 k-points, bands at 2 k-points, spin-polarised): 34 s on 16 vCPUs (Intel Xeon).", "r²SCAN+U+rVV10 single point with independent-particle optics (20 atoms, 72 k-points, 36-point k-mesh for the optics, 190 bands, k·p interpolation between the k-points, spin-polarised): 69 s on 16 vCPUs (Intel Xeon).", "r²SCAN+U+rVV10 single point with independent-particle optics (20 atoms, 72 k-points, 1 k-point for the optics, 51 empty bands, spin-polarised): 38 s on 16 vCPUs (Intel Xeon).", "Together these used 38 vCPU-minutes."]}}